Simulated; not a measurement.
{"formula": "PbZnO3", "space_group": "R3c", "property": "spin–orbit splittings at the band edges", "method": {"name": "r²SCAN with spin–orbit coupling", "program": "dft", "known_error": "In our tests on 11 semiconductors with no atom heavier than tellurium, r²SCAN's split-off energies were typically 5% under the measured ones (in Carrier and Wei, arXiv:cond-mat/0403409), while its gaps are usually too narrow, and its spin splittings have had only one test against measurement (Sakano et al., arXiv:1205.3005)."}, "notes": ["The bands, and so the gap, were made self-consistent with spin–orbit coupling, with no atom moved.", "The remaining notes are on the crystal's structure and ground state.", "The gap of an oxide of Zn, Cd, In or tetravalent Sn in r²SCAN is often half the real one."], "structure": {"cell": {"a": 5.429, "c": 14.352}, "sites": [["Pb", "6a", 0, 0, 0], ["Zn", "6a", 0, 0, 0.218], ["O", "18b", 0.042, 0.3595, 0.2749]], "relaxed_in": "r²SCAN", "starting_structure": "a calculated one from the Materials Project"}, "values": {"r²SCAN_gap_without_the_coupling_eV": 0.22, "r²SCAN_gap_with_the_coupling_eV": 0.22, "valence_top_at": "Γ", "conduction_bottom_at": "Γ", "valence_spin_splitting_meV": 0, "valence_spin_splitting_coefficient_α_eV_Å": "under 0.05", "conduction_spin_splitting_meV": 0, "conduction_spin_splitting_coefficient_α_eV_Å": "under 0.05"}, "ground_state": {"method": "r²SCAN", "program": "dft", "energy_above_hull_meV_per_atom": 12, "magnetic_order": "none"}, "notes_on_the_results": {"notes": ["Without the coupling, neither edge is a threefold level that lies clear of the other bands, so no split-off energy is given.", "Spins at the valence edge: the band's two branches lie within 1 meV of each other. Near Γ they have no splitting that is linear in k, or one with a coefficient under 0.05 eV Å. The fit gives about 0.012, which is too small to be resolved here.", "Spins at the conduction edge: the band's two branches lie within 1 meV of each other. Near Γ they have no splitting that is linear in k, or one with a coefficient under 0.05 eV Å."]}, "run_times": {"this_property": ["r²SCAN+SOC single point with band energies (10 atoms, 5×5×5 k-mesh, with a search for the band edges over many further k-points): 15 s on 16 vCPUs (AMD EPYC)."]}}